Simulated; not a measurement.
{"step": "tmeda* → CH3N(CH2)CH2CH2N(CH3)CH3* + H*", "abbreviations": {"tmeda": "tetramethylethylenediamine, C6H16N2"}, "face": "CoSi₂(110)", "about": "Part of a network of reactions for the thermal atomic layer deposition of CoSi2 on itself. The slab was cut from the crystal at rev-vdW-DF2's lattice (a = 5.349 Å), and is 7.6 Å thick, with its lowest 60% of atoms held and Co and Si outermost. In rev-vdW-DF2 its surface energy is 16% above that of the lowest face that was tried, (111), at chemical potentials midway between those of the film's equilibria with its two neighbouring solids. In rev-vdW-DF2's tests of this slab with Cl, CO and an adatom, a finer k-mesh than the energies' moved an energy of adsorption by up to 0.03 eV (1.8%), a wider cell (where the site was the same) by 0.02 eV (1.3%), and more held layers by 0.03 eV (1.8%), where the percentages are of those energies' mean size.", "method": "Plane-wave PAW DFT in our DFT code. rev-vdW-DF2 made the structures and vibrations, from starts that learned potentials proposed, and r²SCAN+rVV10, optB88-vdW and RPBE are single points on those structures. optB88-vdW is close kin to rev-vdW-DF2, so their agreement shows little, and RPBE has no dispersion, so it binds large fragments too weakly. A star marks what is adsorbed. Each fragment is alone in its cell on a clean face, where a film that grows is crowded and rough. Energies are electronic, with no zero-point energy unless they say so. The slab is Co30Si60, with its lowest 54 atoms held, in a cell of 1.21 nm² by 25 Å, with a dipole correction. Its k-mesh is 2×2 shifted for structures and 3×3 shifted for energies, which are extrapolated from a Gaussian smearing of 0.2 eV. Each energy had a search for lower electronic states. rev-vdW-DF2's also tested for a magnet, and the other methods have spin only where it found one. Wavenumbers are with the slab held still, so by the reduced mass the stretch of a bond to one of its atoms is too low, by up to about half where that atom is much the lighter. Reactants and products are each at their lowest found, and apart, from runs that aren't among those timed here. Free molecules and solids were relaxed in rev-vdW-DF2 too, in cells and meshes of their own, and each method has one cutoff for them and the slab. Atoms count as bonded within 1.22 times the sum of their covalent radii plus 0.1 Å, and hollows of different stacking aren't told apart.", "search": "The learned potential PET-MAD began 18 scans and 40 guesses with the bonds half made, and refined the lowest, which it also tried at 24 other places. Another learned potential climbed from 32 copies of the lowest tops. DFT tried 4 of the lowest paths, and a lower one may exist. Moves between sites and conformers are taken to be faster than the step. One calculator jumped between all these structures, which is the likely cause of any warning on its trajectory's energy.", "known_errors": ["Against 15 barriers of small molecules on Ru, Rh, Ir and NiAl, derived from measurements (three are those of functionals that match molecular beams, one of them RPBE), the mean absolute error was 0.41 eV (46% of the mean size) in rev-vdW-DF2, 0.50 (55%) in r²SCAN+rVV10, 0.35 (39%) in optB88-vdW and 0.16 (18%) in RPBE. On average rev-vdW-DF2 put the 7 from the gas 0.56 eV (77%) too low, the 5 splittings on the surface 0.29 eV (31%) too low and the 3 recombinations 0.28 eV (22%) too high. In rev-vdW-DF2, 29 differences between them of over 0.2 eV (0.87 on average) were 58% off, and 86% had the right sign. So rev-vdW-DF2 missed our pass mark (0.2 eV and 25%, with differences under 50% off and 85% right in sign). RPBE met it. Trends between faces are barely tested. No measured case had a halogen, a precursor or a large ligand, or was on Mo or a silicide.", "A random 162 steps were searched again on PET-MAD alone, about three times as hard and from another seed. In rev-vdW-DF2 its top was over 0.1 eV lower (about 14% of a typical barrier) in 24, and that much higher in 11. Only 10 of the lower ones were converged saddles that lead to the products, and those were at most 0.5 eV lower.", "As a test of the program alone, VASP made r²SCAN+rVV10 single points on the same structures for 1099 steps of smaller fragments without spin. Its barriers differed from our DFT code's by a mean 0.004 eV (0.6% of their mean size), and by at most 0.03."], "outcome": "The top is a saddle that was converged on DFT's forces, with a negative curvature along its mode. DFT relaxations from its two sides gave the structures before and after it. Those could stop at 0.05 eV/Å, so either may be a shelf and no true minimum.", "top_above_the_reactants_eV": {"rev-vdW-DF2": 0.96, "r²SCAN+rVV10": 0.99, "optB88-vdW": 1.03, "RPBE": 0.91, "range": "0.12 eV, 12% of their mean size (0.07 eV without RPBE)"}, "top_above_the_free_molecule_eV": {"rev-vdW-DF2": -0.53, "r²SCAN+rVV10": -0.72, "optB88-vdW": -0.58, "RPBE": 1.03, "range": "1.75 eV, 245% of their mean size (0.19 eV without RPBE)", "signs": "differ, but only by RPBE's"}, "reaction_energy_eV": {"rev-vdW-DF2": -0.02, "r²SCAN+rVV10": -0.19, "optB88-vdW": 0.02, "RPBE": 0.26, "range": "0.45 eV, 367% of their mean size (0.21 eV without RPBE)", "signs": "differ, but only by RPBE's"}, "rates": {"about": "By transition-state theory, at kT/h over the highest in free energy of the top and the two sides, with no tunnelling, diffusion or count of equivalent paths. Where two fragments meet, a constant is per site, and is to be multiplied by both coverages. The adsorbate's atoms vibrate harmonically on a rigid slab, with imaginary modes and those under 50 cm⁻¹ raised to that, which understates the entropy of what is loosely bound.", "°C": [200, 300, 400], "forward": {"rev-vdW-DF2_zero_point_change_to_the_top_eV": -0.19, "rev-vdW-DF2_prefactor_over_the_top_at_300_°C_per_s": "1.8e+13", "log10_rate_constant_per_s": {"rev-vdW-DF2": [5.0, 6.5, 7.6], "r²SCAN+rVV10": [4.7, 6.3, 7.4], "optB88-vdW": [4.2, 5.9, 7.1], "RPBE": [5.5, 7.0, 8.0], "range": [1.3, 1.1, 0.9], "range_without_RPBE": [0.8, 0.6, 0.5]}}, "backward": {"rev-vdW-DF2_zero_point_change_to_the_top_eV": -0.07, "rev-vdW-DF2_prefactor_over_the_top_at_300_°C_per_s": "6.3e+13", "log10_rate_constant_per_s": {"rev-vdW-DF2": [3.9, 5.7, 7.0], "r²SCAN+rVV10": [1.8, 4.0, 5.5], "optB88-vdW": [3.7, 5.5, 6.8], "RPBE": [7.5, 8.6, 9.5], "range": [5.7, 4.6, 4.0], "range_without_RPBE": [2.1, 1.7, 1.5]}}, "from_the_gas": {"about": "Of an ideal gas that is trapped at every collision, and then either leaves or takes this step, on 15 sites a nm².", "collisions_per_site_and_s_at_10_Pa": [7500.0, 6800.0, 6300.0], "log10_chance_per_collision": {"rev-vdW-DF2": [-0.2, -0.8, -1.4], "r²SCAN+rVV10": [0.0, -0.1, -0.3], "optB88-vdW": [-0.1, -0.5, -1.1], "RPBE": [-16.4, -14.5, -13.1], "range": [16.4, 14.4, 12.8], "range_without_RPBE": [0.2, 0.7, 1.1]}}}, "in_rev-vdW-DF2": {"apart": {"tmeda*": "N to 1 Co (×2)", "CH3N(CH2)CH2CH2N(CH3)CH3*": "C to 1 Si; N to 1 Si", "H*": "H to 1 Co and 1 Si"}, "along_the_path": {"before": {"eV_against_the_top_on_the_structures_mesh": -0.6, "parting_C6–H8_Å": 1.15, "bonded": "no bond to the slab"}, "top": {"eV_against_the_top_on_the_structures_mesh": 0.0, "parting_C6–H8_Å": 1.65, "bonded": "C to 1 Co; H to 1 Co and 1 Si"}, "after": {"eV_against_the_top_on_the_structures_mesh": -0.23, "parting_C6–H8_Å": 2.33, "bonded": "C to 1 Co; H to 1 Co and 1 Si"}}, "at_the_top": {"bonds_to_the_slab_Å": {"C6–Co(s)": [2.36], "H8–Co(s)": [1.56], "H8–Si(s)": [1.83]}, "own_bonds_Å": {"C1–N5": 1.46, "N5–C6": 1.4, "N5–C10": 1.45, "C10–C13": 1.52, "C13–N16": 1.48, "N16–C17": 1.48, "N16–C21": 1.48}, "bader_charge_e": -0.04, "bader_charges_e": {"C1": 0.33, "N5": -1.02, "C6": 0.29, "C10": 0.34, "C13": 0.31, "N16": -0.92, "C17": 0.29, "C21": 0.29}, "work_function_eV": {"clean": 5.09, "with_it": 3.68}, "d_band_centre_of_the_bonded_atoms_when_clean_eV": -1.17, "largest_move_of_a_slab_atom_Å": 0.22, "wavenumbers_cm-1": "763i 53 63 79 119 121 140 197 208 211 253 273 299 332 340 353 408 447 466 501 508 704 732 784 827 873 972 996 1003 1024 1041 1075 1087 1095 1104 1141 1156 1217 1224 1245 1281 1306 1334 1381 1389 1400 1407 1419 1423 1427 1432 1434 1444 1447 1448 1459 1703 2642 2847 2869 2873 2881 2966 2982 2985 2988 2994 3008 3031 3033 3037 3117", "structure_Å": "C1 0.00 0.00 3.42; H2 -0.23 1.05 3.62; H3 -0.36 -0.62 4.25; H4 -0.54 -0.31 2.50; N5 1.44 -0.17 3.27; C6 2.08 0.80 2.50; H7 3.17 0.74 2.51; H8 1.09 0.87 1.18; H9 1.74 1.81 2.74; C10 1.82 -1.56 3.13; H11 1.29 -2.13 3.91; H12 1.44 -1.95 2.14; C13 3.32 -1.79 3.20; H14 3.87 -0.99 2.69; H15 3.63 -1.79 4.26; N16 3.77 -3.06 2.57; C17 3.02 -4.20 3.14; H18 1.97 -4.16 2.84; H19 3.45 -5.14 2.77; H20 3.09 -4.18 4.25; C21 5.19 -3.21 2.94; H22 5.78 -2.39 2.50; H23 5.30 -3.19 4.04; H24 5.58 -4.17 2.56; Co(s) 2.23 0.54 0.16; Si(s) 0.31 1.98 -0.05"}}, "notes": ["In RPBE the reactant lies above the free molecule at this structure, so that method's rates here mean little.", "No barrier was sought between the gas and its adsorbed state."], "run_times": ["a search for a fragment's poses with the learned potential PET-MAD (114 atoms): 1,064 s on 16 vCPUs (Intel Xeon).", "a search for a step's saddles with the learned potential PET-MAD (114 atoms): 3,316 s on 16 vCPUs (Intel Xeon).", "rev-vdW-DF2 search for a saddle and its ends in our DFT code, with the learned potential PET-MAD choosing the steps, 2 runs (114 atoms): 630 to 766 s each on 16 vCPUs (AMD EPYC, Intel Xeon).", "rev-vdW-DF2 relaxation of a slab in our DFT code (90 atoms): 25 s on 16 vCPUs (AMD EPYC).", "rev-vdW-DF2 single point on a slab in our DFT code, with a search for lower electronic states, 3 runs (90 to 114 atoms): 59 to 610 s each on 16 vCPUs (AMD EPYC, Intel Xeon).", "r²SCAN+rVV10 single point on a slab in our DFT code, with a search for lower electronic states, 2 runs (90 to 114 atoms): 132 to 391 s each on 16 vCPUs (AMD EPYC, Intel Xeon).", "optB88-vdW single point on a slab in our DFT code, with a search for lower electronic states, 2 runs (90 to 114 atoms): 98 to 154 s each on 16 vCPUs (Intel Xeon).", "RPBE single point on a slab in our DFT code, with a search for lower electronic states, 2 runs (90 to 114 atoms): 38 to 76 s each on 16 vCPUs (AMD EPYC, Intel Xeon).", "searches for saddles and their ends with a learned potential, and not DFT (114 atoms): 8 s on one shared H100.", "rev-vdW-DF2 force constants of an adsorbate by finite differences in our DFT code, 4 runs (114 atoms): 467 to 1,673 s each on 16 vCPUs (AMD EPYC, Intel Xeon)."]}